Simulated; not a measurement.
{"formula": "Ca3Cu2Ga7", "space_group": "R-3m", "property": "electric field gradients and quadrupole couplings", "method": {"name": "r²SCAN", "program": "dft", "known_error": "In our tests on 74 crystals, 83 quadrupole couplings of various elements lay typically 10% from the measured ones, and within 25% four times in five, though small ones can be far off."}, "caution": "Some of these results are doubtful; see the notes after them.", "structure": {"cell": {"a": 5.491, "c": 25.404}, "sites": [["Ca", "3a", 0, 0, 0], ["Ca", "6c", 0, 0, 0.1427], ["Cu", "6c", 0, 0, 0.3365], ["Ga", "3b", 0, 0, 0.5], ["Ga", "18h", 0.1626, 0.8374, 0.2553]], "relaxed_in": "r²SCAN", "starting_structure": "a calculated one from the Alexandria database"}, "values": {"sites": null}, "ground_state": {"method": "r²SCAN", "program": "dft", "energy_above_hull_meV_per_atom": 65, "magnetic_order": "none"}, "notes_on_the_results": {"notes": ["The gradients are for atoms at rest. Vzz is the tensor's principal value of largest size, in 10²¹ V/m², and η its asymmetry. C_Q is the size of eQVzz/h, for ⁶³Cu, which has spin 3/2 and Q = −220 mb (Stone, IAEA, INDC(NDS)-0833, 2021). A site's number counts its element's sites in the structure's order. None is given as a value, since a gradient at Cu didn't settle.", "The gradient at Cu didn't settle, since its Vzz of about −0.27 changes by 0.34 on a coarser mesh of k-points.", "Vzz at other sites: Ca1 +1.85, Ca2 −0.06, Ga1 +2.62, Ga2 −3.78.", "At another element's site that isn't called unsure, a coarser mesh of k-points may change the gradient by up to a quarter, or by 0.04 × 10²¹ V/m² where it is small."]}, "run_times": {"this_property": ["r²SCAN single point with electric field gradients (12 atoms, 864 k-points): 13 s on 16 vCPUs (AMD EPYC).", "r²SCAN single point with electric field gradients (12 atoms, 500 k-points): 28 s on 4 vCPUs (AMD EPYC).", "Together these used 5.3 vCPU-minutes."]}}